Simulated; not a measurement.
{"material": "amorphous Hf₀.₆Ti₀.₄O₂ on monolayer MoSe₂", "family": "amorphous insulators on monolayer channels", "design": {"channel": "MoSe2", "host": "Hf", "guest": "Ti", "share": 0.4, "nitrogen": 0}, "what": "one cell of amorphous Hf₀.₆Ti₀.₄O₂", "formula": "Hf21Ti14O70", "method": "Quenched from the melt with the learned potential PET-MAD, which also gave the vibrations, and relaxed with its cell in r²SCAN (our DFT code). The gap with vibrations is from one snapshot, so its difference from the gap at rest is noisy. A gap is at Γ. It passes over one filled level for every 20 anions, and up to as many empty ones that are spread over fewer than ten atoms. The optical permittivity is from r²SCAN in VASP.", "check_against_measurements": {"summary": "This method failed its check, against 20 barriers for holes by photoemission on MoS₂ and WS₂ of one or more layers. A change of insulator was 1.31 eV off (root mean square), where 0.5 was allowed and predicting no change gives 1.28. The values were 1.0 eV off, and the worst, one each of TiO₂ and ZnO, 2.5 eV. Three changes of channel on silica were 0.95 eV off, against 0.57. Six conduction edges by internal photoemission were from 0.4 eV too low to 1.4 eV too high. These figures are from before hydrogen was tethered to the anions in the melt. The channel's gap, which the barrier for electrons subtracts, is unchecked, as are the density, the permittivity and the bonds.", "properties": {}}, "caveats": ["By our own rule, a cell is partly crystallised if its cations' strongest Bragg peak is over half a perfect crystal's. Glassy ones have 0.15 to 0.4 of it, and some lie between.", "The hybrid's gaps of these glasses can miss those of real films by about 2 eV either way. Silica's is 9.9 eV against a measured 8.9 (Afanas'ev and Stesmans, 2000)."], "quench_ps": 13.8, "partly_crystallised": false, "density_g_cm3": 6.506, "optical_permittivity_zz": 4.265, "gap_ev": {"r2scan": 3.719, "hse06": 4.971, "dielectric_dependent_pbe0": 5.589, "dielectric_dependent_pbe0_with_vibrations": 5.538}, "cations": {"Hf": {"anions_around": 6.143, "median_bond_angstrom": 2.098}, "Ti": {"anions_around": 5.5, "median_bond_angstrom": 1.933}}, "largest_force_left_ev_angstrom": 0.04, "structure_from_learned_potential": {"lattice_angstrom": [[11.187, 0.0, 0.0], [0.0, 11.187, 0.0], [0.0, 0.0, 11.187]], "sites_fractional": [["Hf", 0.61, 0.1287, 0.8173], ["O", 0.5416, 0.1044, 0.4287], ["Hf", 0.8935, 0.5055, 0.9958], ["Ti", 0.5951, 0.9768, 0.0751], ["Hf", 0.2062, 0.6055, 0.4955], ["O", 0.9997, 0.3072, 0.3019], ["O", 0.9003, 0.951, 0.6388], ["Ti", 0.2834, 0.9205, 0.5231], ["Ti", 0.7681, 0.8473, 0.7245], ["O", 0.0732, 0.0017, 0.7862], ["Ti", 0.2833, 0.6948, 0.799], ["O", 0.9134, 0.7208, 0.6915], ["O", 0.6184, 0.9413, 0.7474], ["O", 0.5415, 0.522, 0.7868], ["O", 0.7743, 0.2493, 0.488], ["O", 0.2241, 0.0772, 0.9407], ["O", 0.8593, 0.4521, 0.3938], ["Hf", 0.3847, 0.7777, 0.0616], ["O", 0.2673, 0.4598, 0.5963], ["O", 0.8099, 0.7874, 0.2186], ["O", 0.8858, 0.5211, 0.1829], ["Hf", 0.2693, 0.3326, 0.4148], ["O", 0.5952, 0.0691, 0.219], ["Hf", 0.9441, 0.3116, 0.4868], ["Hf", 0.2469, 0.0767, 0.7673], ["O", 0.8336, 0.8913, 0.8567], ["Ti", 0.4611, 0.882, 0.723], ["O", 0.3292, 0.6992, 0.2216], ["O", 0.3104, 0.5295, 0.8102], ["O", 0.9941, 0.452, 0.6151], ["O", 0.7174, 0.5372, 0.0034], ["O", 0.9037, 0.7875, 0.4306], ["O", 0.2259, 0.2026, 0.3008], ["O", 0.7634, 0.0101, 0.0609], ["Hf", 0.7217, 0.812, 0.3883], ["O", 0.7688, 0.1289, 0.7369], ["O", 0.9131, 0.6908, 0.9927], ["Ti", 0.4795, 0.9801, 0.3121], ["Hf", 0.4473, 0.1357, 0.5786], ["O", 0.0558, 0.1279, 0.1234], ["O", 0.0516, 0.5953, 0.4289], ["O", 0.1321, 0.7718, 0.8556], ["Hf", 0.9569, 0.9584, 0.4552], ["Hf", 0.5993, 0.6361, 0.6441], ["O", 0.5287, 0.0531, 0.9599], ["Hf", 0.5981, 0.6297, 0.9342], ["O", 0.7457, 0.5298, 0.5944], ["O", 0.1099, 0.9056, 0.5466], ["Hf", 0.8214, 0.8361, 0.0468], ["O", 0.6812, 0.7814, 0.567], ["O", 0.2583, 0.7654, 0.4389], ["O", 0.2771, 0.8957, 0.709], ["O", 0.0619, 0.7206, 0.2198], ["Ti", 0.3923, 0.5431, 0.2117], ["Ti", 0.8563, 0.3598, 0.2327], ["O", 0.7247, 0.6301, 0.3663], ["O", 0.6866, 0.7078, 0.7893], ["O", 0.287, 0.2551, 0.7256], ["O", 0.4356, 0.7203, 0.6709], ["O", 0.26, 0.6582, 0.9785], ["Ti", 0.0716, 0.0425, 0.9878], ["O", 0.3125, 0.4434, 0.0974], ["O", 0.4789, 0.6208, 0.0696], ["O", 0.8225, 0.181, 0.2106], ["Ti", 0.2231, 0.4848, 0.968], ["Hf", 0.09, 0.7302, 0.0312], ["O", 0.2805, 0.4988, 0.3517], ["O", 0.9829, 0.1348, 0.4341], ["O", 0.5255, 0.4961, 0.5492], ["O", 0.4305, 0.0587, 0.754], ["O", 0.4147, 0.7947, 0.8778], ["Hf", 0.1352, 0.3553, 0.6982], ["O", 0.5526, 0.8486, 0.3488], ["Hf", 0.4298, 0.4105, 0.6801], ["Hf", 0.1958, 0.8318, 0.274], ["O", 0.0782, 0.5421, 0.0261], ["Hf", 0.9186, 0.6368, 0.3186], ["O", 0.4125, 0.2968, 0.5105], ["Hf", 0.7069, 0.1538, 0.3503], ["O", 0.8792, 0.4901, 0.8189], ["O", 0.8835, 0.3342, 0.0619], ["O", 0.0748, 0.9682, 0.3102], ["Ti", 0.9225, 0.0959, 0.7486], ["O", 0.7794, 0.9906, 0.3989], ["O", 0.1294, 0.3049, 0.5101], ["Ti", 0.077, 0.1476, 0.2837], ["O", 0.4502, 0.9192, 0.1502], ["O", 0.0005, 0.9, 0.0332], ["O", 0.4476, 0.9355, 0.5607], ["O", 0.6927, 0.3401, 0.2876], ["O", 0.9379, 0.1284, 0.9192], ["O", 0.6354, 0.8104, 0.019], ["O", 0.1381, 0.3792, 0.8733], ["Hf", 0.664, 0.471, 0.4112], ["O", 0.0037, 0.2212, 0.6823], ["O", 0.1755, 0.6831, 0.66], ["Hf", 0.0577, 0.8322, 0.7035], ["O", 0.2733, 0.085, 0.5642], ["O", 0.5187, 0.5018, 0.2973], ["O", 0.22, 0.8575, 0.0969], ["Ti", 0.8211, 0.1758, 0.037], ["O", 0.317, 0.9631, 0.3553], ["O", 0.6964, 0.2176, 0.9508], ["Ti", 0.8835, 0.5559, 0.6776], ["O", 0.5338, 0.2542, 0.7046]]}, "structure_after_r2scan": {"lattice_angstrom": [[11.329, -0.358, -0.042], [-0.358, 11.179, -0.068], [-0.042, -0.068, 11.174]], "sites_fractional": [["Hf", 0.6137, 0.123, 0.8162], ["O", 0.5535, 0.0989, 0.4284], ["Hf", 0.8609, 0.5091, 0.0028], ["Ti", 0.5978, 0.9717, 0.0715], ["Hf", 0.2218, 0.609, 0.5024], ["O", 0.0057, 0.3115, 0.3072], ["O", 0.9112, 0.9496, 0.6309], ["Ti", 0.2791, 0.929, 0.5222], ["Ti", 0.7532, 0.8848, 0.7158], ["O", 0.078, 0.0124, 0.783], ["Ti", 0.2463, 0.6909, 0.8152], ["O", 0.9327, 0.7028, 0.6782], ["O", 0.5984, 0.9328, 0.7616], ["O", 0.5203, 0.5294, 0.7802], ["O", 0.7999, 0.2287, 0.4932], ["O", 0.229, 0.0793, 0.9435], ["O", 0.866, 0.4479, 0.4046], ["Hf", 0.3714, 0.7715, 0.0605], ["O", 0.2943, 0.4703, 0.6038], ["O", 0.7774, 0.8215, 0.1969], ["O", 0.8745, 0.5212, 0.1937], ["Hf", 0.2772, 0.3371, 0.4234], ["O", 0.6098, 0.0511, 0.2226], ["Hf", 0.959, 0.3107, 0.4958], ["Hf", 0.258, 0.088, 0.7704], ["O", 0.8537, 0.8797, 0.8387], ["Ti", 0.4441, 0.872, 0.719], ["O", 0.3244, 0.6982, 0.223], ["O", 0.2286, 0.5216, 0.816], ["O", 0.0024, 0.4468, 0.6331], ["O", 0.6902, 0.5383, 0.0007], ["O", 0.9085, 0.7879, 0.4085], ["O", 0.2284, 0.2121, 0.3039], ["O", 0.7617, 0.0176, 0.0403], ["Hf", 0.7289, 0.8141, 0.3652], ["O", 0.7657, 0.0743, 0.7345], ["O", 0.8986, 0.6916, 0.007], ["Ti", 0.4881, 0.967, 0.3142], ["Hf", 0.4585, 0.1326, 0.5742], ["O", 0.0544, 0.1363, 0.1201], ["O", 0.0665, 0.5851, 0.4383], ["O", 0.1159, 0.7738, 0.8611], ["Hf", 0.9656, 0.9596, 0.4505], ["Hf", 0.6146, 0.6486, 0.6365], ["O", 0.5346, 0.0609, 0.9662], ["Hf", 0.5843, 0.6368, 0.9267], ["O", 0.7478, 0.5347, 0.5933], ["O", 0.1105, 0.9022, 0.5432], ["Hf", 0.819, 0.8468, 0.026], ["O", 0.7031, 0.7968, 0.5689], ["O", 0.2581, 0.7701, 0.4392], ["O", 0.2721, 0.9016, 0.7093], ["O", 0.0589, 0.7156, 0.2253], ["Ti", 0.3854, 0.545, 0.2104], ["Ti", 0.8612, 0.3561, 0.2429], ["O", 0.7342, 0.6311, 0.3632], ["O", 0.6826, 0.716, 0.7876], ["O", 0.299, 0.2698, 0.733], ["O", 0.4551, 0.7291, 0.6477], ["O", 0.2365, 0.6533, 0.9898], ["Ti", 0.0746, 0.0501, 0.9854], ["O", 0.2898, 0.4478, 0.1084], ["O", 0.4653, 0.6233, 0.0638], ["O", 0.8251, 0.1815, 0.2088], ["Ti", 0.1856, 0.4687, 0.9807], ["Hf", 0.0753, 0.728, 0.0398], ["O", 0.2895, 0.503, 0.3609], ["O", 0.004, 0.1359, 0.4348], ["O", 0.5367, 0.4985, 0.5393], ["O", 0.4331, 0.0672, 0.7549], ["O", 0.3925, 0.7779, 0.8703], ["Hf", 0.1523, 0.3738, 0.7152], ["O", 0.5538, 0.8389, 0.3605], ["Hf", 0.4483, 0.4014, 0.6672], ["Hf", 0.1959, 0.8357, 0.2756], ["O", 0.0495, 0.5366, 0.0222], ["Hf", 0.9299, 0.6217, 0.3384], ["O", 0.4223, 0.2912, 0.5045], ["Hf", 0.7177, 0.1462, 0.354], ["O", 0.8653, 0.4903, 0.8267], ["O", 0.8813, 0.3406, 0.0682], ["O", 0.083, 0.9719, 0.3055], ["Ti", 0.933, 0.0922, 0.7466], ["O", 0.7931, 0.9887, 0.3983], ["O", 0.1431, 0.3159, 0.5266], ["Ti", 0.0809, 0.153, 0.2821], ["O", 0.4551, 0.9082, 0.1507], ["O", 0.0012, 0.9045, 0.0326], ["O", 0.4411, 0.9407, 0.5602], ["O", 0.6958, 0.3289, 0.3026], ["O", 0.9431, 0.1303, 0.9154], ["O", 0.6297, 0.8142, 0.0009], ["O", 0.128, 0.3394, 0.8927], ["Hf", 0.6572, 0.4749, 0.4006], ["O", 0.9997, 0.2214, 0.6804], ["O", 0.177, 0.6887, 0.6618], ["Hf", 0.0521, 0.8354, 0.7025], ["O", 0.2789, 0.0919, 0.5671], ["O", 0.518, 0.4986, 0.2867], ["O", 0.2165, 0.8553, 0.1007], ["Ti", 0.8298, 0.1811, 0.0294], ["O", 0.3243, 0.967, 0.3537], ["O", 0.7157, 0.2239, 0.932], ["Ti", 0.8855, 0.5462, 0.6807], ["O", 0.5539, 0.2504, 0.6947]]}, "run_times": ["r²SCAN and HSE06 on the channel in our DFT code, 2 runs (3 to 12 atoms): 10 to 58 s each on 16 vCPUs (AMD EPYC).", "melt, quench and vibrations of the glass with PET-MAD, 6 runs (105 atoms): 1,919 to 3,175 s each on 4 vCPUs (AMD EPYC).", "r²SCAN relaxation of the glass in our DFT code, 6 runs (105 atoms): 136 to 359 s each on 16 vCPUs (AMD EPYC).", "levels of the glass in our DFT code, once with HSE06 and twice with dielectric-dependent PBE0, 6 runs (105 atoms): 445 to 846 s each on 16 vCPUs (AMD EPYC, Intel Xeon).", "melt and quench of the film with PET-MAD, 16 runs (132 atoms): 1,866 to 3,560 s each on 4 vCPUs (AMD EPYC).", "relaxation of the sheet on the film with PET-MAD and D3, 16 runs (168 atoms): 516 to 724 s each on 4 vCPUs (AMD EPYC).", "r²SCAN+rVV10 relaxation of the stack in our DFT code, 16 runs (168 atoms): 108 to 250 s each on 16 vCPUs (AMD EPYC, Intel Xeon)."]}